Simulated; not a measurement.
{"formula": "La4AuBr5", "space_group": "C2/m", "property": "relaxed structure and formation energy", "method": {"name": "r²SCAN+rVV10", "program": "our DFT code"}, "notes": ["The values with spin–orbit coupling rest on a further run, with no atom moved. All the others leave it out. In our tests on six compounds, our DFT code and VASP differed by 0.01 eV per atom on average in the coupling's effect on the formation energy.", "The hull is built from a list of measured and predicted phases of these elements, in the same method. Most of those were relaxed by a learned potential and then loosely by DFT, which in a few left the potential's cell as it was.", "In our tests the cohesive energies of 22 transition metals missed by 0.4 eV per atom on average, and a compound carries its elements' errors in proportion.", "The states at the Fermi level are averaged over about 0.1 eV.", "A label such as La1 counts that element's sites, in the structure's order.", "The formation energy is relative to double hcp La, fcc Au and solid Br₂.", "Our list of phases has no other structure of this formula, so none was compared."], "values": {"formation_energy_eV_per_atom": -1.708, "energy_above_hull_meV_per_atom": 33, "cohesive_energy_eV_per_atom": 4.52, "band_gap_eV": 0.0, "states_at_fermi_level_per_eV_per_atom": 0.45, "unenhanced_sommerfeld_coefficient_mJ_per_K2_per_mol_of_atoms": 1.05, "density_g_per_cm3": 5.73, "volume_Å3_per_atom": 33.4, "magnetic_order": "none", "formation_energy_with_spin_orbit_eV_per_atom": -1.719, "band_gap_with_spin_orbit_eV": 0.0, "states_at_fermi_level_with_spin_orbit_per_eV_per_atom": 0.45, "dimensions_of_bonding": 3, "is_polar": false, "nearest_neighbours_Å": {"La–Au": 2.94, "La–Br": 3.05}, "neighbours": {"La1": "1 Au at 3.04 Å and 5 Br (2 at 3.08, 1 at 3.11 and 2 at 3.12 Å)", "La2": "2 Au at 2.94 Å and 4 Br (1 at 3.05, 1 at 3.15 and 2 at 3.16 Å)", "Au": "6 La (4 at 2.94 and 2 at 3.04 Å) [octahedron]", "Br1": "4 La at 3.16 Å", "Br2": "3 La (1 at 3.05 and 2 at 3.08 Å)", "Br3": "4 La (1 at 3.11, 2 at 3.12 and 1 at 3.15 Å)"}, "lowest_mixture_of_other_formulas": [{"formula": "La2Br5", "space_group": "P2_1/m", "share_of_atoms": 0.467, "formation_energy_eV_per_atom": -2.213, "structure_is_from": "the Materials Project"}, {"formula": "LaBr", "space_group": "P6_3/mmc", "share_of_atoms": 0.333, "formation_energy_eV_per_atom": -1.605, "structure_is_by_analogy": true}, {"formula": "LaAu", "space_group": "Cmcm", "share_of_atoms": 0.2, "formation_energy_eV_per_atom": -0.87, "structure_is_from": "the Materials Project"}], "energy_above_that_mixture_meV_per_atom": 33}, "structure": {"cell": {"a": 18.788, "b": 4.182, "c": 8.827, "beta": 105.58}, "sites": [["La", "4i", 0.1677, 0, 0.0732], ["La", "4i", 0.4887, 0, 0.7613], ["Au", "2a", 0, 0, 0], ["Br", "2c", 0, 0, 0.5], ["Br", "4i", 0.3201, 0, 0.6652], ["Br", "4i", 0.3392, 0, 0.1925]], "relaxed_in": "r²SCAN+rVV10", "before_relaxation": {"source": "a calculated one from the Alexandria database", "space_group": "C2/m", "cell": {"a": 18.919, "b": 4.179, "c": 9.074, "beta": 102.18}, "sites": [["La", "4i", 0.1677, 0, 0.0691], ["La", "4i", 0.495, 0, 0.7678], ["Au", "2a", 0, 0, 0], ["Br", "2c", 0, 0, 0.5], ["Br", "4i", 0.3299, 0, 0.6801], ["Br", "4i", 0.3354, 0, 0.187]]}}, "notes_on_the_results": {"notes": ["DFT reaches this structure both by itself and after a learned potential has taken the relaxation's first steps. No distortion of lower symmetry was looked for, except any that an order of spins or orbitals brings, so the crystal may be unstable against one.", "Through its 5 Br, La1 shares edges with 4 La, and corners with 5 La (La–Br–La 86 to 168°). Through its 4 Br, La2 shares an edge with 1 La, and corners with 9 La (La–Br–La 83 to 180°). That count leaves out Au.", "No lower state came from starting with parallel or opposed spins."], "on_the_method": {"known_error": "On compounds with a large volume per atom in our tests, it missed measured formation enthalpies by 0.06 eV per atom and volumes by 1.7% on average. Its competing phases and elements may have used any of our builds. Put on one zero, their energies agreed within 0.13 meV per atom in nine of ten, but about one magnetic run in fifty ended in another state."}}, "run_times": {"relaxation_and_ground_state": ["The learned potential PET-MAD, first guess at the structure, which DFT may not use (10 atoms): 11 s on 4 vCPUs (AMD EPYC).", "Our DFT code, r²SCAN+rVV10 single point, 13 runs: from 10 s (10 atoms, 60 k-points, light settings) to 94 s (20 atoms, 40 k-points, spin-polarised, light settings) on 4 vCPUs, summing to 7.8 min.", "Our DFT code, r²SCAN+rVV10 single point, 5 runs (spin-polarised, light settings): from 7 s (10 atoms, 60 k-points) to 30 s (20 atoms, 40 k-points) on 16 vCPUs, summing to 86 s.", "Our DFT code, r²SCAN+rVV10 relaxation, 2 runs (10 atoms): 69 s (60 k-points, spin-polarised, 6 steps) and 2.2 min (135 k-points, 12 steps) on 4 vCPUs (Intel Xeon 6975P-C).", "Our DFT code, r²SCAN+rVV10 relaxation (10 atoms, 60 k-points, spin-polarised, 6 steps): 37 s on 16 vCPUs (Intel Xeon).", "Our DFT code, r²SCAN+rVV10 single point with band energies (10 atoms, 160 k-points, bands at 204 k-points): 66 s on 4 vCPUs (Intel Xeon Platinum 8488C).", "Our DFT code, r²SCAN+rVV10 single point with density of states (10 atoms, 80 k-points, 640-point k-mesh for the density of states): 9 s on 16 vCPUs (AMD EPYC).", "Our DFT code, r²SCAN+rVV10+SOC single point with density of states (10 atoms, 80 k-points, 640-point k-mesh for the density of states): 43 s on 16 vCPUs (AMD EPYC).", "Together these used 96 vCPU-minutes."]}}